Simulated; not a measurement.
{"formula": "Y6Sn2SbTe3", "space_group": "C2/m", "property": "electric field gradients and quadrupole couplings", "method": {"name": "r²SCAN+rVV10", "program": "dft", "known_error": "In our tests on 74 crystals, 83 quadrupole couplings of various elements lay typically 10% from the measured ones, and within 25% four times in five, though small ones can be far off."}, "notes": ["The gradients are for atoms at rest. Vzz is the tensor's principal value of largest size. A coupling is the size of eQVzz/h, for the isotope's tabulated quadrupole moment Q (Stone, IAEA, INDC(NDS)-0833, 2021). A site's number counts its element's sites in the structure's order.", "Spin–orbit coupling is left out, which can move the gradients at and beside Sn, Sb and Te. In our tests it moved some heavy elements' by next to nothing, and Bi's in Bi₂Se₃ by over half."], "caution": "Some of these results are doubtful; see the notes after them.", "values": {"sites": {"Y1": {"Vzz_1e21_V_per_m2": 1.74, "asymmetry": 0.35}, "Y2": {"Vzz_1e21_V_per_m2": 0.69, "asymmetry": 0.03}, "Y3": {"Vzz_1e21_V_per_m2": -1.7, "asymmetry": 0.2}, "Sn": {"Vzz_1e21_V_per_m2": 1.12, "asymmetry": 0.16}, "Sb": {"Vzz_1e21_V_per_m2": 1.94, "asymmetry": 0.52, "Vzz_axis": "at 55° to its shortest bond (to Y)", "isotope": "121Sb", "quadrupole_coupling_size_MHz": 25.5, "highest_NQR_line_MHz": 7.31}, "Te1": {"Vzz_1e21_V_per_m2": -2.51, "asymmetry": 0.05}, "Te2": {"Vzz_1e21_V_per_m2": -2.62, "asymmetry": 0.07}}}, "structure": {"cell": {"a": 19.094, "b": 4.375, "c": 8.763, "beta": 103.32}, "sites": [["Y", "4i", 0.1649, 0, 0.0936], ["Y", "4i", 0.1699, 0, 0.575], ["Y", "4i", 0.4953, 0, 0.7547], ["Sn", "4i", 0.3334, 0, 0.6672], ["Sb", "2a", 0, 0, 0], ["Te", "2c", 0, 0, 0.5], ["Te", "4i", 0.3347, 0, 0.1663]], "relaxed_in": "r²SCAN+rVV10", "starting_structure": "a calculated one from the Alexandria database"}, "ground_state": {"method": "r²SCAN+rVV10", "program": "dft", "energy_above_hull_meV_per_atom": 0, "magnetic_order": "none"}, "notes_on_the_results": {"notes": ["At Sb, a coarser mesh of k-points changes the gradient by 6%.", "By Löwdin's projections, Sb's p orbital along the axis of Vzz holds 1.35 electrons, and the two across it 1.33 each on average. These counts move charge from anions to cations, so they compare only between sites with like neighbours, and to about 0.03 electron. In our tests an imbalance of under 0.2 electron followed the gradient poorly.", "At Y1, Y2, Y3, Sn, Te1 and Te2, a coarser mesh of k-points may change the gradient by up to a quarter, or by 0.04 × 10²¹ V/m² where it is small."]}, "run_times": {"this_property": ["r²SCAN+rVV10 single point with electric field gradients, 2 runs (12 atoms): 20 s (288 k-points) and 28 s (600 k-points) on 16 vCPUs (AMD EPYC).", "r²SCAN+rVV10 single point (12 atoms, 288 k-points): 26 s on 16 vCPUs (AMD EPYC).", "Together these used 20 vCPU-minutes."]}}